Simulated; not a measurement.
{"formula": "C12H28O4P2PtS4", "space_group": "P-1", "property": "band gap", "method": {"name": "HSE06, without phonons or spin–orbit coupling, but for the values that name the coupling", "program": "dft", "known_error": ""}, "notes": ["If this gap lies between the filled and the empty d levels of Pt, excitations within that shell can absorb light far below it.", "The change that spin–orbit coupling makes to the gap is from HSE06 made self-consistent with it.", "Coordinates of k are in the reciprocal axes of the conventional cell."], "values": {"band_gap_eV": 3.74, "gap_type": "indirect", "valence_top_at": "Γ", "conduction_bottom_at": "zone-boundary point k = (0.5, 0, −0.5)", "least_direct_gap_eV": 3.85, "least_direct_gap_at": "zone-boundary point k = (0, 0, 0.5)", "band_gap_with_spin_orbit_eV": 3.68, "least_direct_gap_with_spin_orbit_eV": 3.78}, "structure": {"cell": {"a": 6.161, "b": 8.22, "c": 10.717, "alpha": 101.08, "beta": 95.54, "gamma": 96.51}, "sites": [["Pt", "1a", 0, 0, 0], ["H", "2i", 0.0104, 0.4235, 0.3135], ["H", "2i", 0.0234, 0.1691, 0.4894], ["H", "2i", 0.0528, 0.5941, 0.0862], ["H", "2i", 0.1102, 0.666, 0.8454], ["H", "2i", 0.1935, 0.4794, 0.7618], ["H", "2i", 0.1928, 0.3646, 0.5216], ["H", "2i", 0.221, 0.2043, 0.3026], ["H", "2i", 0.2794, 0.1979, 0.5883], ["H", "2i", 0.2732, 0.3521, 0.0708], ["H", "2i", 0.3636, 0.7907, 0.5152], ["H", "2i", 0.3994, 0.4366, 0.2289], ["H", "2i", 0.3761, 0.7994, 0.6831], ["H", "2i", 0.4419, 0.5499, 0.1062], ["H", "2i", 0.4351, 0.6182, 0.5794], ["C", "2i", 0.0538, 0.5481, 0.7774], ["C", "2i", 0.1229, 0.5536, 0.1711], ["C", "2i", 0.1937, 0.2294, 0.5038], ["C", "2i", 0.3085, 0.1748, 0.3876], ["C", "2i", 0.3218, 0.4681, 0.1423], ["C", "2i", 0.4511, 0.7548, 0.5969], ["P", "2i", 0.1812, 0.8815, 0.2344], ["O", "2i", 0.1998, 0.706, 0.2702], ["O", "2i", 0.2947, 0.9912, 0.3666], ["S", "2i", 0.1284, 0.0768, 0.8174], ["S", "2i", 0.3289, 0.92, 0.0809]], "relaxed_in": "r²SCAN+rVV10", "starting_structure": "a measured one from the Crystallography Open Database"}, "ground_state": {"method": "r²SCAN+rVV10", "program": "dft", "energy_above_hull_meV_per_atom": 72, "band_gap_eV": 2.71, "band_gap_with_spin_orbit_eV": 2.63, "magnetic_order": "none"}, "notes_on_the_results": {"notes": ["The remaining notes are on the crystal's structure and ground state.", "Its volume ends 6% smaller than in the measured structure from which it began. The calculation leaves out thermal and zero-point expansion."]}, "run_times": {"this_property": ["HSE06 single point with band energies (51 atoms, 24 k-points, bands at 6 k-points): 38 s on 32 vCPUs (Intel Xeon).", "HSE06 single point with band energies (51 atoms, 12 k-points, bands at 2 k-points): 30 s on 16 vCPUs (Intel Xeon).", "HSE06+SOC single point with band energies (51 atoms, 12 k-points, bands at 2 k-points): 2.1 min on 32 vCPUs (Intel Xeon).", "Together these used 96 vCPU-minutes."]}}